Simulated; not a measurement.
{"formula": "ZrS2I2", "space_group": "P-1", "property": "effective masses", "method": {"name": "r²SCAN+rVV10 without spin–orbit coupling or phonons, as the bare bands' conductivity masses, averaged over each edge's carriers at 300 K", "program": "The DFT code and BoltzTraP2 26.3.1"}, "notes": ["A carrier's mass is the harmonic mean over directions.", "The distance to the next band is the least at one k-point, among the states within 0.1 eV of the edge.", "Spin–orbit coupling on its heavy atoms can change the masses markedly.", "Coordinates of k are in the reciprocal axes of the conventional cell.", "The remaining notes are on the crystal's structure and ground state.", "The gap in r²SCAN+rVV10 is typically 20 to 30% too narrow, by our tests."], "caution": "Some of these results are doubtful; see the notes after them.", "structure": {"cell": {"a": 7.163, "b": 7.181, "c": 7.864, "alpha": 67.21, "beta": 63.23, "gamma": 61.18}, "sites": [["Zr", "2i", 0.1369, 0.1347, 0.0015], ["S", "2i", 0.1326, 0.0498, 0.7097], ["S", "2i", 0.2915, 0.7776, 0.8878], ["I", "2i", 0.0321, 0.4136, 0.2513], ["I", "2i", 0.4329, 0.81, 0.2532]], "relaxed_in": "r²SCAN+rVV10", "starting_structure": "a calculated one from the Alexandria database"}, "values": {"electron_mass_mₑ": 3.0, "electron_masses_by_direction_mₑ": {"at 6° from [10−1]": 1.6, "at 9° from b": 3.6, "at 7° from [1−11]": 12}, "electron_mass_within_layers_mₑ": 3.7, "electron_density_of_states_mass_mₑ": 5.1, "effective_density_of_conduction_states_at_300_K_per_cm3": 2.9e+20, "conduction_bottom_at": "near k = (0.21, −0.11, 0.26)", "distance_to_the_next_conduction_band_eV": 0.98, "hole_mass_mₑ": 1.9, "hole_masses_by_direction_mₑ": {"at 18° from [1−1−1]": 1.0, "at 25° from [1−11]": 1.9, "at 19° from [11−1]": 11}, "hole_mass_within_layers_mₑ": 2.4, "hole_density_of_states_mass_mₑ": 4.0, "effective_density_of_valence_states_at_300_K_per_cm3": 2e+20, "valence_top_at": "near k = (0.14, −0.22, 0.47)", "distance_to_the_next_valence_band_eV": 0.27}, "ground_state": {"method": "r²SCAN+rVV10", "program": "dft", "energy_above_hull_meV_per_atom": 7, "magnetic_order": "none"}, "notes_on_the_results": {"on_the_method": {"known_error": "We have no test on bands as narrow as its electrons', whose masses depend strongly on the functional, and whose real carriers often hop as small polarons, while in our tests the holes' masses of nine semiconductors were 13% off HSE06's."}}, "run_times": {"this_property": ["r²SCAN+rVV10 single point with band energies, 5 runs (10 atoms, 48 k-points): from 12 s (bands at 92 k-points) to 47 s (bands at 320 k-points) on 16 vCPUs (Intel Xeon), summing to 1.9 min.", "r²SCAN+rVV10 single point with band energies (10 atoms, 48 k-points, bands at 2 k-points): 17 s on 4 vCPUs (Intel Xeon).", "BoltzTraP2, band interpolation and Boltzmann transport (10 atoms, 3 bands, 598 irreducible k-points): 5 s on 4 vCPUs (AMD EPYC).", "Together these used 32 vCPU-minutes."]}}